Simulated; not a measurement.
{"formula": "Cs2SnCl6", "space_group": "Fm-3m", "property": "dielectric response", "method": {"name": "r²SCAN perturbation theory for the field, and r²SCAN+rVV10 finite displacements for the vibrations, at 0 K", "program": "dft", "known_error": "In our tests against measurements, in r²SCAN, electronic permittivities of main-group and closed-shell compounds were typically 4% too high (65 crystals), and static ones under 20 were 4% off (85, mostly measured at room temperature)."}, "notes": ["The indices and the reflectance, at normal incidence, hold well below the gap and above the vibrations, and the polarisability is by Clausius and Mossotti's relation.", "Tensors have x along a and y in the plane of a and b, and a Born tensor is that of the atom at its site's listed position, with a row for each direction of the field.", "The listed frequencies are harmonic, at Γ and transverse, with each degenerate set given once. Stability away from Γ wasn't calculated.", "The values leave out spin–orbit coupling.", "The remaining notes are on the crystal's structure and ground state.", "The gap of a halide in r²SCAN+rVV10 is typically 25 to 35% too narrow, by our tests."], "values": {"static_permittivity": 5.02, "electronic_permittivity": 2.86, "ionic_permittivity": 2.16, "refractive_index": 1.69, "principal_refractive_indices": [1.692, 1.692, 1.692], "birefringence": 0.0, "reflectance_below_the_gap": 0.066, "electronic_polarisability_Å3_per_formula_unit": 24.9, "static_permittivity_tensor": [[5.02, 0, 0], [0, 5.02, 0], [0, 0, 5.02]], "electronic_permittivity_tensor": [[2.86, 0, 0], [0, 2.86, 0], [0, 0, 2.86]], "born_charges_e": [{"site": "Cs", "mean": 1.32}, {"site": "Sn", "mean": 3.44}, {"site": "Cl", "mean": -1.01, "tensor": [[-1.44, 0, 0], [0, -0.8, 0], [0, 0, -0.8]]}], "infrared_active_frequencies_cm-1": [71, 166, 301], "permittivity_that_each_adds": [1.15, 0.64, 0.37], "other_optical_frequencies_cm-1": [55, 69, 122, 168, 233, 302], "highest_polar_longitudinal_frequency_cm-1": 322}, "measured": ["The measured refractive index is 1.672, in white light, by immersion in oils, on a powder (Swanson et al., NBS Circular 539, 1955).", "An index that is measured with visible or near-infrared light lies above its long-wavelength limit, and the more so the nearer the light is to the gap.", "Measured: highest zone-centre phonon 308 cm⁻¹ (vacancy-ordered double perovskite, powder, Raman spectroscopy).", "Measured: refractive index 1.672 (cubic, at 589 nm)."], "structure": {"cell": {"a": 10.284}, "sites": [["Cs", "8c", 0.25, 0.25, 0.25], ["Sn", "4a", 0, 0, 0], ["Cl", "24e", 0.2384, 0, 0]], "relaxed_in": "r²SCAN+rVV10", "starting_structure": "a measured one from the Crystallography Open Database"}, "ground_state": {"method": "r²SCAN+rVV10", "program": "dft", "energy_above_hull_meV_per_atom": 0, "magnetic_order": "none"}, "notes_on_the_results": {"notes": ["Of the 2.16 that the ions add to the mean permittivity, 1.15 comes from the vibration at 71 cm⁻¹ (kinetic energy 54% Cs, 23% Cl and 22% Sn), 0.64 from that at 166 cm⁻¹ (71% Cl and 28% Sn) and 0.37 from that at 301 cm⁻¹ (70% Cl and 30% Sn). The polar vibrations' mean frequency, weighted by what each adds and taken over inverse squares, is 92 cm⁻¹.", "The lowest optical vibration's kinetic energy is 98% Cs, and the highest one's 100% Cl.", "The structure's symmetry forbids piezoelectricity."]}, "run_times": {"this_property": ["r²SCAN+rVV10 finite-difference Γ-point phonons with their ground state (9 atoms, 4×4×4 k-mesh): 17 s on 16 vCPUs (AMD EPYC).", "r²SCAN DFPT permittivity and Born charges with their ground state (9 atoms, 4×4×4 k-mesh, further k-points of its own for the field's response): 20 s on 4 vCPUs (AMD EPYC).", "Together these used 5.9 vCPU-minutes."]}}